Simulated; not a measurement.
{"subject": "2H-MoSe₂ with Sb on 2.08% of the Se sites (6.7×10²⁰ cm⁻³)", "series": ["Dopants on 2.08% of the Se sites of 2H-MoSe₂ (6.7×10²⁰ cm⁻³)", "Sb on Se in 2H-MoSe₂"], "host": {"name": "2H-MoSe₂", "space_group": "P6_3/mmc", "conventional_vectors_ang": {"a": [3.305, 0.0, 0.0], "b": [-1.653, 2.863, 0.0], "c": [0.0, 0.0, 13.093]}, "about": "Its lattice was relaxed beforehand in our DFT code, with r²SCAN+rVV10. It's the bulk layered crystal, and not a monolayer. Where the cell has several layers, only one holds a dopant.", "conduction_edge_at": "0.54 of the way from Γ to K", "valence_edge_at": "Γ"}, "cell": {"about": "One neutral dopant in a periodic cell with the undoped lattice, so the dopants form an ordered array, all of them substitutional, with no pairs, clusters or compensating defects. It doesn't show whether so much can be dissolved, or how much of it would be active in a real sample. In particular, one neutral dopant can't form a negative DX centre by taking another's electron.", "formula": "Mo24Se47Sb", "nearest_dopants_apart_ang": 11.4, "vectors_ang": [[9.916, -5.725, 0.0], [0.0, -11.45, 0.0], [0.0, 0.0, -13.093]]}, "structure": {"method": "r²SCAN+rVV10 in VASP 6.6.1 (our patched build), on a k-mesh of 3×3×3, through Γ, with our own optimiser. PBEsol first relaxed 6 starts with no symmetry in a cell of 72 atoms: the dopant on its site, with its neighbours moved out or in, with a bond broken in either of two ways, and shaken. r²SCAN+rVV10 then relaxed the lowest few there, each with the symmetry that it nearly had, and the best once more with no symmetry and a bond stretched. A form with less symmetry is taken only if it's lower by about 0.03 eV. In r²SCAN+rVV10, a dopant whose valence differs from the replaced atom's began with a moment, and unless one is given lost it, or was lower without it. A hybrid's own relaxation, which wasn't run, might trap a carrier that this leaves free.", "site": "Se site, beside 3 Mo", "point_group": "3m", "keeps_the_site's_symmetry": true, "dopant's_move_ang": 0.26, "bonds_ang": ["Mo 2.733", "Mo 2.733", "Mo 2.733"], "the_replaced_atom's_bonds_ang": ["Mo 2.530", "Mo 2.530", "Mo 2.530"], "atoms_near_the_dopant_ang": ["Sb 0.000 0.000 0.000", "Mo 1.675 -0.967 1.931", "Mo -1.675 -0.967 1.931", "Mo 0.000 1.934 1.931", "Se 1.652 -2.868 0.268", "Se -1.652 -2.868 0.268", "Se 1.658 2.865 0.268", "Se 3.310 0.003 0.268", "Se -3.310 0.004 0.268", "Se -1.658 2.865 0.268", "Se 1.655 -0.956 -2.970", "Se -1.655 -0.956 -2.970", "Se 0.000 1.911 -2.970", "Se 0.000 0.000 3.543"]}, "lattice_strain": {"method": "r²SCAN+rVV10 in VASP 6.6.1 (our patched build): the doped cell's stress, less the undoped cell's and corrected for the plane waves' cutoff and the forces left on its atoms, over the host's stiffness. This is the strain that would free the cell, to first order, averaged over the dopant's orientations. It includes the free carriers' own effect. The bands below are at the undoped lattice, and the gap's further change is the undoped host's under this strain, in r²SCAN+rVV10.", "known_error": "Against measured lattices, for 17 dopants in Si, Ge, diamond, GaAs, GaSb and two oxides, the median error in the strain over the dopants' density was 0.25 Å³, or 9%, with every sign right, which passed our check. In those oxides, Nb's in SrTiO₃ was 1% too large, and Sn's in In₂O₃ 37% too small. It has no layered host. ", "mean_linear_strain_percent": 0.032, "by_axis_percent": {"across c": 0.252, "along c": -0.408}, "linear_strain_over_the_dopants'_density_ang3": 0.48, "gap's_further_change_eV": -0.025}, "bands": {"method": "Each method is a self-consistent run in VASP 6.6.1 (our patched build) on the structure above, with a Gaussian smearing of 0.08 eV and no spin–orbit coupling. Our own script unfolds its orbitals by projecting them on the host's Bloch states. A doped cell's band edge is where most of the weight of the host's edge state has gone, so the dopant's own states may lie in the gap beyond it. Where the dopant splits degenerate states, an edge or valley is the mean of those that fold onto one k-point of the cell. Changes are from the same cell with no dopant, and an edge's own shift is against the mean potential at the cores of the host's atoms beyond the dopant's neighbours. A share on an atom is that of the weight within all the atoms' spheres. Carriers count as free where over half of their orbital (or 35%, if that gives a whole number of them) lies on the host's few states nearest the edge, or nearly all on its nearest dozen, and the edge itself holds some. Two filled orbitals that share one such state evenly count as one. The plane waves reach 330 eV, with the PAW files Mo_sv, Sb_GW and Se_GW. The undoped host's Fermi surface for that many carriers comes from fine k-meshes of its primitive cell, in the same method, at 0 K, and gives the rigid bands' values. The unfolded band's shift and slope at 4 pairs of k-points then give the values with the dopant, and those with the same carriers in a uniform background in its place. Those points lie away from the array's Bragg planes, on HSE06's surface for the nearest of 0.5, 1, 2 or 3 carriers in the cell. An ordered array also slows an orbital just by mixing in the host's states that it folds nearby, as a random alloy wouldn't. So the slope is divided by that which the same mixture of up to 14 of the nearest would have in the rigid bands. The Fermi level and the edges keep the array's repulsion between those states, except among nearly level ones, whose mean is taken. The optical mass is ne²/ε₀ωp², with ωp unscreened, so a measured plasma edge lies lower by about √ε∞. It has no enhancement by phonons. None of these functionals has the carriers' dynamical screening, which narrows a real doped crystal's gap, and only the hybrid has part of their exchange.", "known_error": "The masses missed our check against measured plasma energies: for 10 pairs of host and dopant, HSE06's median error was 32%, and the meta-GGAs' 19 to 34%. In HSE06, Mo in In₂O₃ got no mass, and counts as a miss. P in Ge was within 1%, Sn in In₂O₃ about 10% too light, C in GaAs 45% too heavy, and Nb in SrTiO₃ 65% too light. Two labs' masses for Al in ZnO themselves differ by a factor of 1.8. The rise of the absorption edge, or of the Fermi level over the valence edge, missed our check: for 10 donors in oxides and GaN, HSE06's was always above the measured one, by a median of 0.24 eV, or 82%, and the meta-GGAs' by 0.23 to 0.29 eV. It had the right order in 39 of the 41 pairs of one lab's samples that differ by over 0.05 eV. The gap's narrowing by carriers missed our check: for Si in β-Ga₂O₃ and Zn in GaAs, HSE06 gave only about 12% of that inferred from measurements, and the meta-GGAs about 5%. In our tests on F in ZnO and Al in Si, a cutoff of 620 eV with finer grids moved the meta-GGAs' change of gap, Fermi level and mass by at most 1%. For Al in 54 atoms of Si, a finer k-mesh moved HSE06's by 3%, 1% and under 1%. The array's shape matters. For 147 dopants in two shapes of cell, scaled to one concentration, r²SCAN's change of gap differed by a median of 0.012 eV (28% of it), and for one in ten by over 0.04 eV, or more than its own size. Between two shapes of cell, for 120 donors and acceptors in r²SCAN, the dopant's effect on the Fermi level differed by a median of 0.006 eV (2% of its depth), and for one in ten by over 0.04 eV (9%). Its effect on the mass differed by under 4% of the mass for nine in ten. ", "HSE06, a screened hybrid": {"k_mesh": "2×2×2, shifted off Γ", "spin": "It was run without spin.", "outcome": "Each dopant gives 1 free hole to the host's valence band, or 6.7×10²⁰ cm⁻³.", "undoped_gap_eV": 1.388, "gap_change_eV": -0.089, "conduction_edge": {"shift_eV": 0.019, "weight_kept_percent": 99, "on_the_dopant_percent": 0.5}, "valence_edge": {"shift_eV": 0.108, "weight_kept_percent": 96, "on_the_dopant_percent": 3.6}, "next_valleys": [{"band": "conduction", "at": "0.25 of the way from K to H", "from_the_edge_when_undoped_eV": 0.17, "change_eV": 0.019}, {"band": "valence", "at": "K", "from_the_edge_when_undoped_eV": 0.272, "change_eV": -0.051}], "free_holes": {"with_the_dopant": {"fermi_level_below_the_valence_edge_eV": 0.267, "fermi_level_below_the_conduction_edge_eV": 1.566, "optical_mass_in_electron_masses": 0.961, "unscreened_plasma_energy_eV": 0.982}, "undoped_in_a_uniform_background": {"gap_change_eV": -0.033, "fermi_level_below_the_valence_edge_eV": 0.32, "optical_mass_in_electron_masses": 0.861, "unscreened_plasma_energy_eV": 1.04}, "undoped_with_rigid_bands": {"fermi_level_below_the_valence_edge_eV": 0.303, "optical_mass_in_electron_masses": 0.887, "optical_mass_by_axis": {"across c": 0.805, "along c": 1.12}, "unscreened_plasma_energy_eV": 1.02, "states_at_the_fermi_level_per_eV_cm3": 5e+21}}, "band_at_the_fermi_surface": {"slope_over_the_undoped_band's": 0.92, "at_each_pair_of_k_points": [0.96, 0.92, 0.92, 0.92], "with_only_the_seven_nearest_put_down_to_the_array": 0.89, "with_the_array's_own_slowing": 0.84, "weight_kept_percent": 72, "on_the_dopant_percent": 7.3, "mostly_in_its_shell": "p", "on_the_replaced_atom_when_undoped_percent": 0.5}}, "r²SCAN, a meta-GGA": {"k_mesh": "5×5×5, through Γ", "spin": "It was run without spin.", "outcome": "Each dopant gives 1 free hole to the host's valence band, or 6.7×10²⁰ cm⁻³.", "undoped_gap_eV": 0.998, "gap_change_eV": -0.045, "conduction_edge": {"shift_eV": 0.019, "weight_kept_percent": 98, "on_the_dopant_percent": 0.4}, "valence_edge": {"shift_eV": 0.064, "weight_kept_percent": 96, "on_the_dopant_percent": 3.2}, "next_valleys": [{"band": "conduction", "at": "0.25 of the way from K to H", "from_the_edge_when_undoped_eV": 0.179, "change_eV": 0.016}, {"band": "valence", "at": "K", "from_the_edge_when_undoped_eV": 0.323, "change_eV": -0.104}], "free_holes": {"with_the_dopant": {"fermi_level_below_the_valence_edge_eV": 0.228, "fermi_level_below_the_conduction_edge_eV": 1.181, "optical_mass_in_electron_masses": 1.1, "unscreened_plasma_energy_eV": 0.918}, "undoped_in_a_uniform_background": {"gap_change_eV": 0.009, "fermi_level_below_the_valence_edge_eV": 0.285, "optical_mass_in_electron_masses": 0.982, "unscreened_plasma_energy_eV": 0.972}, "undoped_with_rigid_bands": {"fermi_level_below_the_valence_edge_eV": 0.287, "optical_mass_in_electron_masses": 0.979, "optical_mass_by_axis": {"across c": 0.896, "along c": 1.2}, "unscreened_plasma_energy_eV": 0.973, "states_at_the_fermi_level_per_eV_cm3": 3.8e+21}, "rigid_bands'_change_with_spin_orbit_coupling": {"fermi_level's_depth_eV": 0.0, "optical_mass_percent": 0}}, "band_at_the_fermi_surface": {"slope_over_the_undoped_band's": 0.89, "at_each_pair_of_k_points": [0.94, 0.89, 0.88, 0.88], "with_only_the_seven_nearest_put_down_to_the_array": 0.86, "with_the_array's_own_slowing": 0.81, "weight_kept_percent": 70, "on_the_dopant_percent": 7.5, "mostly_in_its_shell": "p", "on_the_replaced_atom_when_undoped_percent": 0.5}, "notes": ["The mass with the dopant is rough, and may change much with the cell, since the band keeps only 70% of its weight at the sampled k-points."]}, "TASK, a meta-GGA made for band gaps": {"k_mesh": "5×5×5, through Γ", "spin": "It was run without spin.", "outcome": "Each dopant gives 1 free hole to the host's valence band, or 6.7×10²⁰ cm⁻³.", "undoped_gap_eV": 1.223, "gap_change_eV": -0.057, "conduction_edge": {"shift_eV": 0.014, "weight_kept_percent": 97, "on_the_dopant_percent": 0.3}, "valence_edge": {"shift_eV": 0.071, "weight_kept_percent": 96, "on_the_dopant_percent": 3.0}, "next_valleys": [{"band": "conduction", "at": "0.25 of the way from K to H", "from_the_edge_when_undoped_eV": 0.032, "change_eV": 0.024}, {"band": "valence", "at": "K", "from_the_edge_when_undoped_eV": 0.33, "change_eV": -0.114}], "free_holes": {"with_the_dopant": {"fermi_level_below_the_valence_edge_eV": 0.24, "fermi_level_below_the_conduction_edge_eV": 1.406, "optical_mass_in_electron_masses": 1.05, "unscreened_plasma_energy_eV": 0.941}, "undoped_in_a_uniform_background": {"gap_change_eV": 0.006, "fermi_level_below_the_valence_edge_eV": 0.304, "optical_mass_in_electron_masses": 0.93, "unscreened_plasma_energy_eV": 0.999}, "undoped_with_rigid_bands": {"fermi_level_below_the_valence_edge_eV": 0.305, "optical_mass_in_electron_masses": 0.927, "optical_mass_by_axis": {"across c": 0.854, "along c": 1.12}, "unscreened_plasma_energy_eV": 1.0, "states_at_the_fermi_level_per_eV_cm3": 3.7e+21}}, "band_at_the_fermi_surface": {"slope_over_the_undoped_band's": 0.89, "at_each_pair_of_k_points": [0.92, 0.89, 0.88, 0.88], "with_only_the_seven_nearest_put_down_to_the_array": 0.86, "with_the_array's_own_slowing": 0.82, "weight_kept_percent": 70, "on_the_dopant_percent": 6.7, "mostly_in_its_shell": "p", "on_the_replaced_atom_when_undoped_percent": 0.5}}, "LAK, a meta-GGA made for gaps and bonding": {"k_mesh": "5×5×5, through Γ", "spin": "It was run without spin.", "outcome": "Each dopant gives 1 free hole to the host's valence band, or 6.7×10²⁰ cm⁻³.", "undoped_gap_eV": 1.062, "gap_change_eV": -0.056, "conduction_edge": {"shift_eV": 0.02, "weight_kept_percent": 98, "on_the_dopant_percent": 0.4}, "valence_edge": {"shift_eV": 0.076, "weight_kept_percent": 95, "on_the_dopant_percent": 3.6}, "next_valleys": [{"band": "conduction", "at": "0.25 of the way from K to H", "from_the_edge_when_undoped_eV": 0.172, "change_eV": 0.02}, {"band": "valence", "at": "K", "from_the_edge_when_undoped_eV": 0.315, "change_eV": -0.092}], "free_holes": {"with_the_dopant": {"fermi_level_below_the_valence_edge_eV": 0.237, "fermi_level_below_the_conduction_edge_eV": 1.243, "optical_mass_in_electron_masses": 1.08, "unscreened_plasma_energy_eV": 0.927}, "undoped_in_a_uniform_background": {"gap_change_eV": 0.002, "fermi_level_below_the_valence_edge_eV": 0.293, "optical_mass_in_electron_masses": 0.969, "unscreened_plasma_energy_eV": 0.979}, "undoped_with_rigid_bands": {"fermi_level_below_the_valence_edge_eV": 0.292, "optical_mass_in_electron_masses": 0.968, "optical_mass_by_axis": {"across c": 0.896, "along c": 1.15}, "unscreened_plasma_energy_eV": 0.979, "states_at_the_fermi_level_per_eV_cm3": 3.9e+21}}, "band_at_the_fermi_surface": {"slope_over_the_undoped_band's": 0.9, "at_each_pair_of_k_points": [0.92, 0.9, 0.89, 0.89], "with_only_the_seven_nearest_put_down_to_the_array": 0.86, "with_the_array's_own_slowing": 0.82, "weight_kept_percent": 71, "on_the_dopant_percent": 7.2, "mostly_in_its_shell": "p", "on_the_replaced_atom_when_undoped_percent": 0.5}}, "agreement": "The methods agree on the number of free carriers. At the undoped lattice the gap narrows in HSE06, r²SCAN, TASK and LAK. Against the rigid bands', the optical mass rises in HSE06, r²SCAN, TASK and LAK."}, "run_times": ["PBEsol relaxation of a doped cell in VASP, 6 runs (72 atoms): 471 to 1,016 s each on 8 vCPUs (AMD EPYC, Intel Xeon).", "r²SCAN+rVV10 relaxation of a doped cell in VASP, 2 runs (72 atoms): 1,221 to 2,848 s each on 32 vCPUs (AMD EPYC).", "r²SCAN bands of the doped cell in VASP (72 atoms): 1,135 s on 32 vCPUs (Intel Xeon).", "r²SCAN+rVV10 stress of the doped cell in VASP (72 atoms): 2,152 s on 32 vCPUs (AMD EPYC).", "r²SCAN+rVV10 stress of the undoped cell in VASP (72 atoms): 1,333 s on 32 vCPUs (AMD EPYC).", "r²SCAN bands of the undoped cell in VASP (72 atoms): 838 s on 32 vCPUs (AMD EPYC).", "r²SCAN bands of the undoped cell with carriers in a uniform background in VASP (72 atoms): 696 s on 32 vCPUs (AMD EPYC).", "TASK bands of the doped cell in VASP (72 atoms): 1,466 s on 32 vCPUs (Intel Xeon).", "TASK bands of the undoped cell in VASP (72 atoms): 1,360 s on 32 vCPUs (AMD EPYC).", "TASK bands of the undoped cell with carriers in a uniform background in VASP (72 atoms): 1,336 s on 32 vCPUs (AMD EPYC).", "LAK bands of the doped cell in VASP (72 atoms): 1,865 s on 32 vCPUs (Intel Xeon).", "LAK bands of the undoped cell in VASP (72 atoms): 1,387 s on 32 vCPUs (AMD EPYC).", "LAK bands of the undoped cell with carriers in a uniform background in VASP (72 atoms): 1,643 s on 32 vCPUs (AMD EPYC).", "HSE06 bands of the doped cell in VASP (72 atoms): 9,760 s on 32 vCPUs (Intel Xeon).", "HSE06 bands of the undoped cell in VASP (72 atoms): 7,641 s on 32 vCPUs (Intel Xeon).", "HSE06 bands of the undoped cell with carriers in a uniform background in VASP (72 atoms): 9,542 s on 32 vCPUs (AMD EPYC)."]}